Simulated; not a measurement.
{"formula": "TiAu4", "space_group": "I4/m", "property": "orbital make-up of the electronic states", "method": {"name": "r²SCAN, with Löwdin's projections of the states", "program": "our DFT code", "known_error": "In our tests on 61 crystals, our DFT code and VASP agreed within 0.05 eV on a centre and 1 point on a share nine times in ten, but another choice of orbitals often changes a share by 10 to 60% of itself, and typically moves a centre by 0.1 eV, or by 0.3 for an early metal's d and 0.7 for a metal's p."}, "notes": ["Our DFT code projects the states on free atoms' orbitals, made orthogonal by Löwdin's method, and our own script averages over energy, so counts and shares are approximate.", "A shell's centre is the mean energy of the middle 80% of its filled states, over all its element's atoms, and its marks are the means around their 10% and 90% points. Its count includes its share of the bonds, so a formally empty shell has one too.", "Energies are from the Fermi level, and states are counted down to −12 eV, or −17 for Ti 3d. A shell may have gaps between its marks, so its centre is a mean and needn't be a level. Weight in a distant band can pull a mark far out, and the centre too.", "Densities of states are of both spins, and are converged to about 5%, except beside narrow peaks and in dips. Those at the Fermi level are averaged over about 0.1 eV, so beside a steep edge they take in its tail.", "The rest of the states lies in shells that aren't named, such as most elements' outer s, or in no orbital, as between the atoms. Most metals' empty p shells aren't projected on, so their neighbours' counts and shares take in part of that weight.", "These states are calculated without spin–orbit coupling, which would split Au 5d."], "caution": "The crystal's structure or ground state is in some doubt; see the notes after the results.", "structure": {"cell": {"a": 6.511, "c": 4.008}, "sites": [["Ti", "2a", 0, 0, 0], ["Au", "8h", 0.2061, 0.3949, 0]], "relaxed_in": "r²SCAN", "starting_structure": "a calculated one from the Materials Project"}, "values": {"filled_shells": {"Ti 3d": {"electrons_per_atom": 2.9, "centre_eV": -2.37, "lower_mark_eV": -6.5, "upper_mark_eV": -0.3}, "Au 5d": {"electrons_per_atom": 9.7, "centre_eV": -5.14, "lower_mark_eV": -7.0, "upper_mark_eV": -3.1}}, "states_at_the_fermi_level_per_eV_per_atom": 0.38, "mean_states_per_eV_per_atom_in_ranges_from_the_fermi_level": {"−1.5 to 0 eV": 0.35, "−0.3 to 0 eV": 0.29, "0 to 0.3 eV": 0.55, "0 to 1.5 eV": 0.99}, "shares_at_the_fermi_level_percent": {"Ti 3d": 67, "Au 5d": 15, "the rest": 18}, "states_at_the_fermi_level_per_eV_per_atom_of_its_element": {"Ti 3d": 1.25, "Au 5d": 0.07}}, "ground_state": {"method": "r²SCAN", "program": "our DFT code", "energy_above_hull_meV_per_atom": 0, "magnetic_order": "antiferromagnetic"}, "notes_on_the_results": {"notes": ["Within 1.5 eV of the Fermi level the density of states, per eV and atom and averaged over about 0.1 eV, is highest (1.63) at +0.95 eV. It stays above half of that from +0.28 to +1.33 eV. Within 1.5 eV of the Fermi level it is lowest (0.22) at −0.30 eV.", "The remaining notes are on the crystal's structure and ground state.", "Learned potentials relaxed some other structures of this formula and put them higher, and DFT didn't calculate them, so one may still be lower.", "Only some starts reach its moments, and DFT often gives such a metal moments that the real one lacks, so this one's may not be real."]}, "run_times": {"this_property": ["Our DFT code, r²SCAN single point with density of states (10 atoms, 324 k-points, 1,600-point k-mesh for the density of states, spin-polarised): 30 s on 16 vCPUs (AMD EPYC)."]}}